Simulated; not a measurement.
{"formula": "NaPb2IO6", "space_group": "P2_1/c", "property": "refractive index and optical absorption", "method": {"name": "r²SCAN by independent particles, moved to HSE06's gap, without excitons, local fields, phonons or spin–orbit coupling", "program": "dft", "known_error": "In our tests on 54 crystals with direct gaps over 1.2 eV, it missed the refractive index measured below the gap by 3% on average, while Abbe numbers were about a quarter too high, and absorption near the edge was often only half the measured."}, "notes": ["If p, d or f levels of Pb and I form a band edge, spin–orbit coupling mixes them, which can brighten a weak or forbidden transition, though not one that parity forbids, and can shrink the spread between polarisations.", "The onsets share the error of HSE06's gap. In our tests on ten halides of Tl or Pb, HSE06 without spin–orbit coupling missed the measured gap by 0.3 eV on average, either way.", "In our tests on five halides of Tl or Pb, HSE06's gap with the coupling was 0.4 to 1.0 eV narrower than the measured one.", "The remaining notes are on the crystal's structure and ground state.", "The gap in r²SCAN is typically 20 to 30% too narrow, by our tests.", "With spin–orbit coupling a gap in r²SCAN is usually too narrow, so it needn't be nearer the real one than the gap without."], "caution": "Some of these results are doubtful; see the notes after them.", "values": {"refractive_index_at_long_wavelengths": 2.11, "electronic_permittivity": 4.44, "refractive_index_at_589_nm": 2.17, "refractive_index_at_589_nm_by_polarisation": {"nearly perpendicular to the bc plane": 2.15, "at 7° from c": 2.16, "along b": 2.18}, "birefringence_at_long_wavelengths": 0.034, "birefringence_at_589_nm": 0.036, "abbe_number": 26, "onset_of_direct_absorption_at_1_per_μm_eV": 4.61, "onset_above_band_gap_eV": 0.25, "onset_of_direct_absorption_at_10_per_μm_eV": 4.7, "direct_absorption_at_589_nm_per_μm": 0, "efficiency_of_an_ideal_solar_cell_0.5_μm_thick_by_direct_absorption_percent": 0.0}, "structure": {"cell": {"a": 6.023, "b": 5.687, "c": 10.15, "beta": 125.73}, "sites": [["Na", "2a", 0, 0, 0], ["Pb", "4e", 0.2652, 0.0142, 0.7589], ["I", "2d", 0.5, 0, 0.5], ["O", "4e", 0.2077, 0.0363, 0.2796], ["O", "4e", 0.3233, 0.2057, 0.5577], ["O", "4e", 0.3306, 0.7373, 0.5204]], "relaxed_in": "r²SCAN", "starting_structure": "a calculated one from the Materials Project"}, "ground_state": {"method": "r²SCAN", "program": "dft", "energy_above_hull_meV_per_atom": 0, "magnetic_order": "none"}, "notes_on_the_results": {"notes": ["Every transition is moved up by 0.90 eV, which makes the least direct gap 4.43 eV, as in HSE06. The band gap in HSE06 is 4.35 eV, and without phonons nothing is absorbed between the two.", "The transition across r²SCAN's least direct gap, at Γ, is weak: its Kane energy 2|p|²/m is 0.08 eV, as a mean over polarisations. The first transition at that point whose mean Kane energy is 1 eV or more lies 0.19 eV higher.", "Some polarisation reaches 1 per μm at 4.58 eV, and at 4.67 eV all of them do, a spread of 0.08 eV. The first polarisation lies nearly perpendicular to the ab plane and the last along b, 90° apart.", "Up to 11 eV, the mean ε₂, smoothed, has peaks of 3.6 at 4.9 eV, 7.0 at 7.1 eV and 4.5 at 10.6 eV.", "Spin–orbit coupling, which is left out, narrows the least direct gap by 0.32 eV, and may move the onsets by as much."]}, "run_times": {"this_property": ["HSE06 single point with band energies (20 atoms, 24 k-points, bands at 6 k-points): 30 s on 16 vCPUs (AMD EPYC).", "r²SCAN single point with independent-particle optics, 2 runs (20 atoms, 75 k-points): 27 s (1 k-point for the optics, 35 empty bands) and 7.1 min (61 empty bands) on 4 vCPUs (AMD EPYC).", "Together these used 38 vCPU-minutes."]}}